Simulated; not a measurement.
{"formula": "SrZr4(AsO4)6", "space_group": "R-3", "property": "spin–orbit splittings at the band edges", "method": {"name": "r²SCAN with spin–orbit coupling", "program": "dft", "known_error": "In our tests on 11 semiconductors with no atom heavier than tellurium, r²SCAN's split-off energies were typically 5% under the measured ones (in Carrier and Wei, arXiv:cond-mat/0403409), while its gaps are usually too narrow, and its spin splittings have had only one test against measurement (Sakano et al., arXiv:1205.3005)."}, "notes": ["The bands, and so the gap, were made self-consistent with spin–orbit coupling, with no atom moved.", "The crystal has an inversion, which with time reversal keeps every level twofold, so no band's spins are split.", "Coordinates of k are in the reciprocal axes of the conventional cell.", "The remaining notes are on the crystal's structure and ground state.", "The gap in r²SCAN is typically 20 to 30% too narrow, by our tests."], "values": {"r²SCAN_gap_without_the_coupling_eV": 5.16, "r²SCAN_gap_with_the_coupling_eV": 5.16, "valence_top_at": "near k = (0.08, 0.33, 0.5)", "conduction_bottom_at": "near k = (0.67, −0.33, 0.25)", "valence_spin_splitting_meV": 0, "valence_spin_splitting_coefficient_α_eV_Å": 0, "conduction_spin_splitting_meV": 0, "conduction_spin_splitting_coefficient_α_eV_Å": 0}, "structure": {"cell": {"a": 8.992, "c": 24.056}, "sites": [["Sr", "3a", 0, 0, 0], ["Zr", "6c", 0, 0, 0.1469], ["Zr", "6c", 0, 0, 0.3561], ["As", "18f", 0.0073, 0.287, 0.7477], ["O", "18f", 0.0131, 0.1811, 0.0862], ["O", "18f", 0.0019, 0.8111, 0.192], ["O", "18f", 0.0727, 0.2191, 0.4016], ["O", "18f", 0.0805, 0.216, 0.696]], "relaxed_in": "r²SCAN", "starting_structure": "a calculated one from the Materials Project"}, "ground_state": {"method": "r²SCAN", "program": "dft", "energy_above_hull_meV_per_atom": 0, "magnetic_order": "none"}, "notes_on_the_results": {"notes": ["Without the coupling, neither edge is a threefold level that lies clear of the other bands, so no split-off energy is given."]}, "run_times": {"this_property": ["r²SCAN+SOC single point with band energies (35 atoms, 16 k-points, with a search for the band edges over many further k-points): 23 s on 16 vCPUs (AMD EPYC)."]}}